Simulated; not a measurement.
{"step": "cyclo[C(CCH2)CHCHCHCH]* → cyclo[C(CCH)CHCHCHCH]* + H*", "face": "IrAl(110)", "about": "Part of a network of reactions for the thermal atomic layer deposition of IrAl on itself. The slab was cut from the crystal at rev-vdW-DF2's lattice (a = 3.006 Å), and is 6.5 Å thick, with its lowest 50% of atoms held and Al and Ir outermost. In rev-vdW-DF2 it had the lowest surface energy, by only 1 to 3%, of 8 endings of 5 low-index faces that aren't polar, each in its smallest cell, at chemical potentials midway between those of the film's equilibria with its two neighbouring solids. In rev-vdW-DF2's tests of this slab with Cl, CO and an adatom, a finer k-mesh than the energies' moved an energy of adsorption by up to 0.04 eV (2.2%), a wider cell (where the site was the same) by 0.02 eV (1.0%), and more held layers by 0.08 eV (4.1%), where the percentages are of those energies' mean size.", "method": "Plane-wave PAW DFT in our DFT code. rev-vdW-DF2 made the structures and vibrations, from starts that learned potentials proposed, and r²SCAN+rVV10, optB88-vdW and RPBE are single points on those structures. optB88-vdW is close kin to rev-vdW-DF2, so their agreement shows little, and RPBE has no dispersion, so it binds large fragments too weakly. A star marks what is adsorbed. Each fragment is alone in its cell on a clean face, where a film that grows is crowded and rough. Energies are electronic, with no zero-point energy unless they say so. The slab is Al32Ir32, with its lowest 32 atoms held, in a cell of 1.02 nm² by 22.5 Å, with a dipole correction. Its k-mesh is 2×2 shifted for structures and 3×3 for energies, which are extrapolated from a Gaussian smearing of 0.2 eV. Each energy had a search for lower electronic states. rev-vdW-DF2's also tested for a magnet, and the other methods have spin only where it found one. Wavenumbers are with the slab held still, so by the reduced mass the stretch of a bond to one of its atoms is too low, by up to about half where that atom is much the lighter. Reactants and products are each at their lowest found, and apart, from runs that aren't among those timed here. Free molecules and solids were relaxed in rev-vdW-DF2 too, in cells and meshes of their own, and each method has one cutoff for them and the slab. Atoms count as bonded within 1.22 times the sum of their covalent radii plus 0.1 Å, and hollows of different stacking aren't told apart.", "search": "The learned potential PET-MAD began 18 scans and 40 guesses with the bonds half made, and refined the lowest, which it also tried at 24 other places. Another learned potential climbed from 32 copies of the lowest tops. DFT tried 2 of the lowest paths, and a lower one may exist. Moves between sites and conformers are taken to be faster than the step. One calculator jumped between all these structures, which is the likely cause of any warning on its trajectory's energy.", "known_errors": ["Against 15 barriers of small molecules on Ru, Rh, Ir and NiAl, derived from measurements (three are those of functionals that match molecular beams, one of them RPBE), the mean absolute error was 0.41 eV (46% of the mean size) in rev-vdW-DF2, 0.50 (55%) in r²SCAN+rVV10, 0.35 (39%) in optB88-vdW and 0.16 (18%) in RPBE. On average rev-vdW-DF2 put the 7 from the gas 0.56 eV (77%) too low, the 5 splittings on the surface 0.29 eV (31%) too low and the 3 recombinations 0.28 eV (22%) too high. In rev-vdW-DF2, 29 differences between them of over 0.2 eV (0.87 on average) were 58% off, and 86% had the right sign. So rev-vdW-DF2 missed our pass mark (0.2 eV and 25%, with differences under 50% off and 85% right in sign). RPBE met it. Trends between faces are barely tested. No measured case had a halogen, a precursor or a large ligand, or was on Mo or a silicide.", "A random 162 steps were searched again on PET-MAD alone, about three times as hard and from another seed. In rev-vdW-DF2 its top was over 0.1 eV lower (about 14% of a typical barrier) in 24, and that much higher in 11. Only 10 of the lower ones were converged saddles that lead to the products, and those were at most 0.5 eV lower.", "As a test of the program alone, VASP made r²SCAN+rVV10 single points on the same structures for 1099 steps of smaller fragments without spin. Its barriers differed from our DFT code's by a mean 0.004 eV (0.6% of their mean size), and by at most 0.03."], "outcome": "The top is a saddle that was converged on DFT's forces, with a negative curvature along its mode. DFT relaxations from its two sides gave the structures before and after it. Those could stop at 0.05 eV/Å, so either may be a shelf and no true minimum.", "top_above_the_reactants_eV": {"rev-vdW-DF2": 0.7, "r²SCAN+rVV10": 0.69, "optB88-vdW": 0.73, "RPBE": 0.79, "range": "0.10 eV, 14% of their mean size (0.04 eV without RPBE)"}, "top_above_the_free_molecule_eV": {"rev-vdW-DF2": -2.37, "r²SCAN+rVV10": -2.85, "optB88-vdW": -2.0, "RPBE": -0.5, "range": "2.35 eV, 122% of their mean size (0.85 eV without RPBE)", "signs": "agree"}, "reaction_energy_eV": {"rev-vdW-DF2": -0.01, "r²SCAN+rVV10": -0.05, "optB88-vdW": -0.07, "RPBE": -0.13, "range": "0.12 eV, of values near zero (0.06 eV without RPBE)", "signs": "too near zero to tell"}, "rates": {"about": "By transition-state theory, at kT/h over the highest in free energy of the top and the two sides, with no tunnelling, diffusion or count of equivalent paths. Where two fragments meet, a constant is per site, and is to be multiplied by both coverages. The adsorbate's atoms vibrate harmonically on a rigid slab, with imaginary modes and those under 50 cm⁻¹ raised to that, which understates the entropy of what is loosely bound.", "°C": [200, 300, 400], "forward": {"rev-vdW-DF2_zero_point_change_to_the_top_eV": -0.14, "rev-vdW-DF2_prefactor_over_the_top_at_300_°C_per_s": "6.2e+12", "log10_rate_constant_per_s": {"rev-vdW-DF2": [6.8, 7.9, 8.7], "r²SCAN+rVV10": [6.9, 7.9, 8.7], "optB88-vdW": [6.5, 7.6, 8.4], "RPBE": [5.9, 7.1, 8.0], "range": [1.0, 0.8, 0.7], "range_without_RPBE": [0.4, 0.3, 0.3]}}, "backward": {"rev-vdW-DF2_zero_point_change_to_the_top_eV": 0.0, "rev-vdW-DF2_prefactor_over_the_top_at_300_°C_per_s": "3.7e+11", "log10_rate_constant_per_s": {"rev-vdW-DF2": [4.1, 5.3, 6.2], "r²SCAN+rVV10": [3.6, 5.0, 5.9], "optB88-vdW": [3.1, 4.5, 5.6], "RPBE": [1.8, 3.5, 4.6], "range": [2.3, 1.8, 1.6], "range_without_RPBE": [1.0, 0.8, 0.6]}}, "from_the_gas": {"about": "Of an ideal gas that is trapped at every collision, and then either leaves or takes this step, on 15 sites a nm².", "collisions_per_site_and_s_at_10_Pa": [8500.0, 7700.0, 7100.0], "log10_chance_per_collision": {"rev-vdW-DF2": [0.0, 0.0, 0.0], "r²SCAN+rVV10": [0.0, 0.0, 0.0], "optB88-vdW": [0.0, 0.0, 0.0], "RPBE": [-1.0, -2.0, -2.7], "range": [1.0, 2.0, 2.7], "range_without_RPBE": [0.0, 0.0, 0.0]}}}, "in_rev-vdW-DF2": {"apart": {"cyclo[C(CCH2)CHCHCHCH]*": "C to 1 Ir (×5); C to 1 Al and 1 Ir; C to 1 Al", "cyclo[C(CCH)CHCHCHCH]*": "C to 2 Al and 1 Ir (×2); C to 1 Ir (×2)", "H*": "H to 1 Ir"}, "along_the_path": {"before": {"eV_against_the_top_on_the_structures_mesh": -0.3, "parting_C1–H3_Å": 1.12, "bonded": "C to 1 Al (×3); C to 1 Al and 1 Ir; C to 1 Ir (×3)"}, "top": {"eV_against_the_top_on_the_structures_mesh": 0.0, "parting_C1–H3_Å": 1.54, "bonded": "C to 1 Al and 1 Ir (×2); H to 1 Ir; C to 1 Al (×2); C to 1 Ir (×3)"}, "after": {"eV_against_the_top_on_the_structures_mesh": -0.39, "parting_C1–H3_Å": 2.44, "bonded": "C to 1 Al and 1 Ir (×2); H to 1 Ir; C to 1 Al (×2); C to 1 Ir (×3)"}}, "at_the_top": {"bonds_to_the_slab_Å": {"C1–Al(s)": [2.16], "C1–Ir(s)": [2.21], "H3–Ir(s)": [1.67], "C4–Ir(s)": [2.07], "C4–Al(s)": [2.31], "C5–Al(s)": [2.48], "C6–Al(s)": [2.27], "C8–Ir(s)": [2.3], "C10–Ir(s)": [2.32], "C12–Ir(s)": [2.24]}, "own_bonds_Å": {"C1–C4": 1.4, "C4–C5": 1.48, "C5–C6": 1.41, "C6–C8": 1.49, "C8–C10": 1.48, "C5–C12": 1.48, "C10–C12": 1.43}, "bader_charge_e": -1.16, "bader_charges_e": {"C1": -0.47, "C4": -0.3, "C5": -0.1, "C6": -0.28, "C8": -0.11, "C10": -0.09, "C12": -0.13}, "work_function_eV": {"clean": 5.22, "with_it": 4.34}, "d_band_centre_of_the_bonded_atoms_when_clean_eV": -1.69, "largest_move_of_a_slab_atom_Å": 0.26, "wavenumbers_cm-1": "892i 140 179 226 268 328 336 379 466 517 557 583 605 648 728 745 752 803 811 821 883 917 941 975 1038 1110 1129 1191 1246 1284 1308 1333 1404 1873 2998 3053 3077 3081 3088", "structure_Å": "C1 0.00 0.00 1.57; H2 -0.13 0.75 2.36; H3 1.52 -0.22 1.55; C4 -0.80 -1.15 1.45; C5 -2.18 -1.20 1.98; C6 -3.06 -2.29 2.06; H7 -2.76 -3.33 2.18; C8 -4.47 -1.83 2.00; H9 -5.22 -2.32 2.64; C10 -4.38 -0.36 2.02; H11 -5.17 0.26 2.45; C12 -3.00 0.03 1.97; H13 -2.62 0.99 2.34; Al(s) -1.17 0.44 -0.19; Ir(s) 1.47 0.17 -0.07; Ir(s) -0.15 -2.23 -0.20; Al(s) -2.76 -2.25 -0.18; Ir(s) -5.37 -2.08 -0.10; Ir(s) -3.78 0.37 -0.10"}}, "notes": ["No barrier was sought between the gas and its adsorbed state."], "run_times": ["a search for a fragment's poses with the learned potential PET-MAD (77 atoms): 379 s on 16 vCPUs (AMD EPYC).", "a search for a step's saddles with the learned potential PET-MAD (77 atoms): 551 s on 16 vCPUs (AMD EPYC).", "rev-vdW-DF2 search for a saddle and its ends in our DFT code, with the learned potential PET-MAD choosing the steps (77 atoms): 907 s on 16 vCPUs (Intel Xeon).", "rev-vdW-DF2 relaxation of a slab in our DFT code (64 atoms): 18 s on 16 vCPUs (AMD EPYC).", "rev-vdW-DF2 single point on a slab in our DFT code, with a search for lower electronic states, 3 runs (64 to 77 atoms): 18 to 173 s each on 16 vCPUs (AMD EPYC).", "r²SCAN+rVV10 single point on a slab in our DFT code, with a search for lower electronic states, 2 runs (64 to 77 atoms): 67 to 74 s each on 16 vCPUs (AMD EPYC).", "optB88-vdW single point on a slab in our DFT code, with a search for lower electronic states, 2 runs (64 to 77 atoms): 24 to 29 s each on 16 vCPUs (AMD EPYC).", "RPBE single point on a slab in our DFT code, with a search for lower electronic states, 2 runs (64 to 77 atoms): 18 to 136 s each on 16 vCPUs (AMD EPYC, Intel Xeon).", "searches for saddles and their ends with a learned potential, and not DFT (77 atoms): 27 s on one shared H100.", "rev-vdW-DF2 force constants of an adsorbate by finite differences in our DFT code, 3 runs (77 atoms): 365 to 1,227 s each on 16 vCPUs (Intel Xeon)."]}